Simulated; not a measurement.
{"compound": "Ga2(NEt2)2(tBu)Cl3", "formula": "C12H29Cl3Ga2N2", "g_per_mol": 447.2, "ligands_with_charges_guessed_from_their_bond_lengths": {"NEt2": "CC[N-]CC, bound by 1 N to 2 metal atoms", "tBu": "C[C-](C)C, bound by 1 C", "Cl": "[Cl-], bound by 1 Cl"}, "crystal": "The start is a measured structure (at 210 K, Luke Grocholl et al., 2002, doi:10.1021/ic011278a; COD 4318028). As it's used here, it's in P2_1/c and is made of molecules, with 4 C12H29Cl3Ga2N2 in a primitive cell.", "method": "Plane-wave PAW DFT in VASP 6.6.1, at 520 eV, without spin–orbit coupling. rev-vdW-DF2 relaxed the crystal, with its cell and in its starting symmetry unless a mode at Γ proved clearly unstable, and the free molecule. r²SCAN-D4, r²SCAN+rVV10 and, in all but the dearest crystals, PBE0-D4 are single points on those structures. The compound is taken to stay this crystal and to evaporate whole: melting, other crystal forms, the loss of a ligand and decomposition weren't calculated, so a value doesn't show that it can be sublimed. Each molecule is in a cube that keeps it over 9 Å from its images, with a dipole correction. The crystal's k-mesh is 2×2×1 for its energies, in a primitive cell of 9.5×12.0×16.4 Å, and repeats over at least 10.5 Å for its relaxation. PBE0's exact exchange is cut off at 7 Å in both phases. No larger or smaller molecule was tried in the vapour. Its vibrations weren't calculated, so it has no vapour pressure, and the crystal's stability is untested.", "known_errors": ["In a check against measurements, rev-vdW-DF2 met our marks for enthalpies and temperatures, but missed our mark for changes between like compounds. They're mostly halides, carbonyls, cyclopentadienyls and β-diketonates, with no amide or alkoxide. Some vibrations, single points and gases' shapes were redone after its first scores.", "On 69 measured crystals the enthalpy's mean error was 13% in rev-vdW-DF2, 13% in r²SCAN-D4, 19% in r²SCAN+rVV10 and 11% in PBE0-D4, with biases of +8%, +3%, +17% and +3%. Part of that is the measurements', as two of one compound differ by 13% on average, in the 39 that have several. In rev-vdW-DF2 the change between 92 like pairs was off by 14 kJ/mol (81% of its mean size), with the right sign in 40 of the 53 changes of 10 kJ/mol or more.", "On 29, the kelvins at which a measured pressure is reached were off by 8%, 12%, 8% and 12%, in that order of methods, and the pressures by a mean 1.0, 1.6, 1.0 and 1.7 powers of ten. For the 16 metal-organics, hypothetical packings included, log10 of the calculated pressure over the measured one averaged +1.2, +1.9, +0.1 and +2.4, and 9 M(acac)3's entropies of sublimation were 12 to 20% too high, which r²SCAN+rVV10's high enthalpies offset.", "Hypothetical packings were off by 24% in 25 enthalpies and 15% in 6 temperatures, in rev-vdW-DF2. The worst temperature, ZrBr4's, was off by -44%.", "A second DFT program, our DFT code, repeated 44 early crystals' static energies on the same structures. It differed by a mean 1.5% in r²SCAN+rVV10, but was always lower in rev-vdW-DF2: by 4 to 7% for compounds with carbon, and by up to 18% for halides.", "In small crystals, 680 eV (six tested) or finer grids (five) moved the static energies by 0.6% at most. Another 3 Å on the least vacuum and the mesh's least repeat (eleven) moved them by up to 0.3%, or 2% in SbI3. A larger cell for the vibrations moved six crystals' entropies by up to 1.6%, and their lowest optical modes by up to 7%, but in 39 whose first cell had forces of over 0.04 eV/Å it moved the entropy by up to 6%, and in 17 of those a low mode by 10 to 58%. ", "For a random 30 early molecules of over 35 atoms, a longer search of the gas's shapes, from another seed, gained at most 0.6 kJ/mol (0.3% of the static energy). "], "spin": {"net_unpaired_electrons": "0", "about": "No other spin of the crystal's own molecule was calculated."}, "sublimation": [{"change": "Ga2(NEt2)2(tBu)Cl3, crystal → Ga2(NEt2)2(tBu)Cl3, gas", "static_energy_kJ_per_mol": {"rev-vdW-DF2": 129.7, "r²SCAN-D4": 117.7, "r²SCAN+rVV10": 132.7, "PBE0-D4": 115.2, "range": "17.5 kJ/mol, 14% of their mean size"}, "enthalpy_at_298_K_kJ_per_mol_guessed_as_2RT_less": {"rev-vdW-DF2": 124.8, "r²SCAN-D4": 112.8, "r²SCAN+rVV10": 127.8, "PBE0-D4": 110.2, "range": "17.6 kJ/mol, 15% of their mean size"}}], "parts_of_the_first_static_energy_kJ_per_mol": {"parting_the_rigid_molecules_in_rev-vdW-DF2": 133.2, "their_relaxing_in_the_gas_in_rev-vdW-DF2": -3.5, "the_D4_term_of_r²SCAN-D4": 74.4, "the_D4_term_of_PBE0-D4": 120.0}, "in_rev-vdW-DF2": {"mean_bonds_Å": {"measured": {"Ga–Cl": 2.171, "Ga–C": 1.997, "Ga–N": 2.008}, "relaxed_crystal": {"Ga–Cl": 2.2, "Ga–C": 2.004, "Ga–N": 2.025}, "gas": {"Ga–Cl": 2.189, "Ga–C": 2.007, "Ga–N": 2.031}}, "crystal": {"density_g_per_cm3": 1.582, "short_contacts_between_molecules_Å": {"Cl···H": 2.77, "H···H": 2.16, "Cl···C": 3.47, "Ga···C": 4.3}, "space_group": "P2_1/c", "hall_symbol": "-P 2ybc", "cell_Å_and_degrees": [9.544, 12.01, 16.437, 90.0, 94.765, 90.0], "fractional_sites": "Ga 0.6419 0.1378 0.8254; Ga 0.7930 0.0605 0.6921; Cl 0.6908 0.3044 0.8715; Cl 0.4794 0.0544 0.8893; Cl 0.9394 0.1994 0.6666; N 0.8126 0.0441 0.8175; N 0.6033 0.1369 0.7047; C 0.0765 0.0281 0.8429; C 0.8000 0.9059 0.9341; C 0.5800 0.2489 0.5744; C 0.3386 0.1077 0.6865; C 0.7279 0.8289 0.6359; C 0.7604 0.9739 0.5294; C 0.9676 0.9046 0.6175; C 0.9442 0.0931 0.8582; C 0.7910 0.9256 0.8421; C 0.5882 0.2501 0.6672; C 0.4845 0.0605 0.6772; C 0.8108 0.9328 0.6152; H 0.1696 0.0731 0.8698; H 0.0877 0.0199 0.7769; H 0.0786 0.9439 0.8696; H 0.9078 0.9173 0.9622; H 0.7695 0.8193 0.9461; H 0.7286 0.9610 0.9647; H 0.6749 0.2117 0.5521; H 0.5716 0.3349 0.5513; H 0.4878 0.2031 0.5469; H 0.3282 0.1363 0.7493; H 0.2599 0.0420 0.6727; H 0.3126 0.1773 0.6443; H 0.6140 0.8441 0.6363; H 0.7666 0.7928 0.6952; H 0.7407 0.7641 0.5890; H 0.7820 0.9088 0.4843; H 0.6464 0.9911 0.5226; H 0.8156 0.0500 0.5123; H 0.9845 0.8398 0.5713; H 0.0093 0.8718 0.6774; H 0.0312 0.9775 0.6031; H 0.9329 0.1002 0.9244; H 0.9523 0.1785 0.8350; H 0.8689 0.8725 0.8146; H 0.6864 0.9000 0.8148; H 0.6793 0.2998 0.6912; H 0.4942 0.2906 0.6888; H 0.4937 0.0369 0.6129; H 0.4981 0.9830 0.7131"}, "gas": {"Ga2(NEt2)2(tBu)Cl3": {"search": "The learned potential OrbMol-v2 relaxed 32 shaken starts, with any groups turned, and no other isomer tried. DFT relaxed the shape that it has in the crystal's start, and the potential's lowest. They ended within 0.3 kJ/mol.", "ligand_atoms_at_bonding_distance": "Ga has 2 Cl and 2 N; Ga has 1 C and 1 Cl and 2 N", "dipole_D": 3.39, "structure_Å": "Ga 0.911 -0.802 1.060; Ga -0.674 0.584 -0.916; Cl 2.404 -2.283 0.546; Cl 0.683 -0.424 3.198; Cl -0.142 -0.082 -2.963; N -0.859 -1.144 0.190; N 1.122 0.906 0.039; C -2.167 -2.588 -1.424; C -2.142 -2.300 2.055; C 2.395 2.131 -1.773; C 2.366 2.363 1.710; C -2.544 2.491 0.423; C -1.588 3.144 -1.800; C -3.325 1.348 -1.668; C -0.878 -2.391 -0.635; C -1.999 -1.076 1.156; C 2.304 0.900 -0.878; C 1.085 2.114 0.920; C -2.118 1.977 -0.956; H -2.368 -1.727 -2.079; H -3.040 -2.749 -0.773; H -2.064 -3.475 -2.066; H -2.442 -3.197 1.494; H -2.920 -2.105 2.809; H -1.206 -2.515 2.591; H 1.481 2.255 -2.374; H 3.236 2.007 -2.472; H 2.571 3.056 -1.203; H 2.654 1.478 2.295; H 2.198 3.189 2.417; H 3.207 2.646 1.061; H -3.340 3.251 0.300; H -1.719 2.975 0.968; H -2.956 1.695 1.062; H -2.387 3.900 -1.931; H -0.735 3.653 -1.322; H -1.273 2.816 -2.803; H -3.765 0.518 -1.090; H -3.060 0.968 -2.667; H -4.117 2.111 -1.799; H -0.693 -3.258 0.022; H -0.027 -2.335 -1.328; H -2.935 -0.913 0.595; H -1.842 -0.185 1.784; H 2.228 -0.002 -1.501; H 3.223 0.793 -0.278; H 0.846 2.999 0.305; H 0.249 1.978 1.624"}}}, "run_times": ["r²SCAN single point on a molecule, to choose its spin, in VASP (48 atoms): 61 s on 16 vCPUs (Intel Xeon).", "rev-vdW-DF2 relaxation of a crystal and its cell in VASP (192 atoms): 1,609 s on 16 vCPUs (AMD EPYC).", "single points on a crystal, up to r²SCAN+rVV10, in VASP (192 atoms): 1,165 s on 16 vCPUs (AMD EPYC).", "single points on a crystal, up to PBE0, in VASP (192 atoms): 4,578 s on 16 vCPUs (AMD EPYC).", "rev-vdW-DF2 single point on a molecule in its crystal's shape, in VASP (48 atoms): 131 s on 16 vCPUs (Intel Xeon).", "a search of a molecule's shapes, with the learned potential OrbMol-v2 (48 atoms): 130 s on 8 vCPUs (Intel Xeon).", "rev-vdW-DF2 relaxation of a molecule in VASP, 2 runs (48 atoms): 647 to 1,321 s each on 16 vCPUs (AMD EPYC, Intel Xeon).", "single points on a molecule, up to r²SCAN+rVV10, in VASP (48 atoms): 450 s on 16 vCPUs (AMD EPYC).", "single points on a molecule, up to PBE0, in VASP (48 atoms): 533 s on 16 vCPUs (AMD EPYC)."]}